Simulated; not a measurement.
{"formula": "Ni6GeSi", "space_group": "P4/mmm", "property": "optical response and colour of a metal", "method": {"name": "r²SCAN", "program": "dft", "known_error": "In our tests on 21 metals, its reflectance near 633 nm missed the measured one by 4 percentage points in the median, but by 19 to 28 in copper, TiN and AuAl₂, and in an earlier test by 38 in VN."}, "notes": ["The spectrum is that of independent particles, without local fields or spin–orbit coupling. The free electrons' damping isn't calculated, but taken as 0.1 eV. The transitions between bands are smeared by 0.1 eV, and their lifetimes, which would smooth peaks and dips, are left out.", "A reflectance is a flat surface's at normal incidence, and the colour is that of its mirror reflection in daylight. They and ε are means over polarisations. The film is free-standing and has that mean ε, and the sunlight is AM1.5G. The sphere is far smaller than the wavelength, and a value for a range is a mean over photon energy.", "The lowest plasmon is taken as the first energy at which ε₁ rises through zero with an ε₂ under 2, or under 5 if that zero is sharp. The strongest peak of energy loss can lie far higher. Over 8 eV ε₁ often grazes zero, so the plasmon can be many eV wide, and another zero could have counted. Its energy hasn't been tested against measurement."], "structure": {"cell": {"a": 3.499, "c": 6.998}, "sites": [["Ni", "1a", 0, 0, 0], ["Ni", "1b", 0, 0, 0.5], ["Ni", "4i", 0, 0.5, 0.2567], ["Ge", "1c", 0.5, 0.5, 0], ["Si", "1d", 0.5, 0.5, 0.5]], "relaxed_in": "r²SCAN", "starting_structure": "a calculated one from the Materials Project"}, "values": {"unscreened_plasma_energy_of_free_electrons_eV": 1.96, "polarisation_of_plasmon_and_onset": "none, as they are those of the mean ε", "lowest_plasmon_eV": 19.38, "interband_onset_eV": null, "reflectance_percent": {"450 nm": 60, "550 nm": 68, "633 nm": 70, "650 nm": 70}, "permittivity_at_633_nm": {"ε1": -15, "ε2": 31}, "interband_ε2": {"0.5 eV": 21, "0.75 eV": 38, "1 eV": 66, "1.25 eV": 80, "1.5 eV": 56, "2 eV": 29, "3 eV": 9.5, "5 eV": 8.0}, "plasmonic_quality_−ε1/ε2_at_633_nm": 0.48, "colour_CIELAB": {"L*": 86, "a*": -1, "b*": 7, "C*": 7}, "sunlight_absorbed_by_an_opaque_piece_percent": 33, "daylight_through_a_10_nm_film_percent": 18, "width_of_hyperbolic_range_eV": 0.0, "absorption_of_a_small_sphere_in_water_um2_per_um3": {"400 to 700 nm": 16, "700 to 1350 nm": 2.2}, "mean_interband_ε2_from_800_to_2500_nm": 56}, "ground_state": {"method": "r²SCAN", "program": "dft", "energy_above_hull_meV_per_atom": 0, "magnetic_order": "none"}, "notes_on_the_results": {"notes": ["The mean ε₁ first rises through zero at 0.22 eV, but with an ε₂ of 45 that is too damped to count as a plasmon. The lowest zero that is sharp, or has little loss, is the plasmon at 19.38 eV.", "Up to 8 eV, the mean ε₂ of the transitions between bands has local peaks of 88 at 1.2 eV and 10 at 4.5 eV. It is already over 1 at 0.3 eV, the lowest energy that is looked at, so no onset is given. A clear window, in which it stays under 1 just above the plasmon, is looked for only where the plasmon lies under 5 eV.", "Between 0.5 and 5 eV, a small sphere of it in water absorbs with its most prominent peak at 3.69 eV, where its cross-section for each volume is 48 μm² per μm³ and ε is −0.85 + 7.3i. The sphere's plasmon needs ε₁ near −3.5 and a small ε₂."]}, "run_times": {"this_property": ["r²SCAN single point with independent-particle optics (8 atoms, 648 k-points, 324-point k-mesh for the optics, 124 bands, k·p interpolation between the k-points): 85 s on 4 vCPUs (AMD EPYC)."]}}